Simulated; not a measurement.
{"formula": "Na2USe3", "space_group": "C2/m", "property": "Bader charges", "method": {"name": "r²SCAN+rVV10, with Bader's analysis of the density", "program": "our DFT code", "known_error": "In our tests on over 100 crystals, our DFT code's and VASP's mean charges of an element differed by 0.01 e in the median, and by about 0.3 e at most, in perchlorates, where our DFT code's match a calculation with all the electrons."}, "notes": ["A Bader charge is not an oxidation state: in a salt it's usually smaller, and in an alloy it also counts how the atoms share the space.", "Our own script averages the atoms' charges, and gives any maximum of the density on a bond between two like atoms of a non-metal or metalloid to those atoms.", "Electrons between the atoms, as in an electride, count as an atom's unless the density has a maximum there.", "The values leave out spin–orbit coupling.", "The remaining notes are on the crystal's structure and ground state.", "A partly filled 5f shell has several states in r²SCAN, and a calculation can end in one that is up to 0.1 eV per atom above the lowest, with another gap and another ranking of the magnetic orders.", "The ground state's moments on uranium are the spins alone, without the orbital moments that spin–orbit coupling brings. The real moments on uranium, and their order, may be quite different, or they may vanish.", "r²SCAN puts the filled 5f levels of uranium too high and the empty ones too low, which can close a gap.", "The ground state's band edges weren't searched for again with spin–orbit coupling, so its gap with that may be too wide. The ground state's two gaps alone don't show whether spin–orbit coupling has inverted the bands.", "r²SCAN+rVV10 can give a metal moments that are too large, or that the real one lacks, and can choose the wrong order."], "caution": "The crystal's structure or ground state is in some doubt; see the notes after the results.", "values": {"mean_charges_e": {"Na": 0.86, "U": 1.97, "Se": -1.23}, "mean_basin_volumes_Å3": {"Na": 9.6, "U": 20.7, "Se": 38.1}}, "structure": {"cell": {"a": 7.229, "b": 12.519, "c": 7.231, "beta": 109.56}, "sites": [["Na", "2a", 0, 0, 0], ["Na", "2d", 0, 0.5, 0.5], ["Na", "4g", 0, 0.3399, 0], ["U", "4h", 0, 0.1674, 0.5], ["Se", "4i", 0.2266, 0, 0.7346], ["Se", "8j", 0.2452, 0.1761, 0.2658]], "relaxed_in": "r²SCAN+rVV10", "starting_structure": "a calculated one, made by putting other elements into a structure from the Materials Project or the Crystallography Open Database and relaxing it with the learned potential PET-OMat"}, "ground_state": {"method": "r²SCAN+rVV10", "program": "our DFT code", "energy_above_hull_meV_per_atom": 0, "magnetic_order": "antiferromagnetic", "kind_of_order_is_decided_in_this_method": false}, "notes_on_the_results": {"notes": ["The remaining notes are on the crystal's structure and ground state.", "The magnetic order is undecided, since the lowest states are too close to rank with confidence.", "The ground state's bands, in r²SCAN+rVV10, touch or overlap only slightly, and that functional can close a real gap."]}, "run_times": {"this_property": ["Our DFT code, r²SCAN+rVV10 single point with Bader charges (24 atoms, 144 k-points, spin-polarised): 2.6 min on 16 vCPUs (Intel Xeon)."]}}